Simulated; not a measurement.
{"formula": "Au2Be", "space_group": "I4/mmm", "property": "band gap", "method": {"name": "HSE06, without phonons or spin–orbit coupling", "program": "dft", "known_error": "In our tests HSE06 closed several narrow gaps, of up to 0.3 eV, and an optical one of 0.75 eV. A zero can also be false where the real crystal has a lower symmetry."}, "caution": "The crystal's structure or ground state is in some doubt; see the notes after the results.", "structure": {"cell": {"a": 2.899, "c": 10.239}, "sites": [["Au", "4e", 0, 0, 0.3582], ["Be", "2a", 0, 0, 0]], "relaxed_in": "r²SCAN", "starting_structure": "a calculated one from the Materials Project"}, "values": {"band_gap_eV": 0.0, "band_gap_with_spin_orbit_eV": null}, "ground_state": {"method": "r²SCAN", "program": "dft", "energy_above_hull_meV_per_atom": 0, "band_gap_eV": 0.0, "band_gap_with_spin_orbit_eV": 0.0, "magnetic_order": "none"}, "notes_on_the_results": {"notes": ["HSE06 with spin–orbit coupling wasn't run, since so plain a metal would have no gap with it either.", "The remaining notes are on the crystal's structure and ground state.", "Learned potentials relaxed some other structures of this formula and put them higher, and DFT didn't calculate them, so one may still be lower."]}, "run_times": {"this_property": ["HSE06 single point with band energies (3 atoms, 486 k-points, bands at 7 k-points): 34 s on 16 vCPUs (AMD EPYC)."]}}